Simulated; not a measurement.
{"formula": "Ba2SrIn2As4", "space_group": "C2/m", "property": "Seebeck coefficient against doping and temperature", "of": {"carriers": "holes"}, "method": {"name": "Boltzmann equation at a constant relaxation time, on r²SCAN's bands with spin–orbit coupling and without rVV10", "program": "The DFT code and BoltzTraP2 26.3.1", "known_error": "In our tests on 18 doped crystals with gaps under 1 eV in r²SCAN, it missed 76 measured coefficients by 24 μV/K in the median, and nine in ten by under 100."}, "notes": ["BoltzTraP2 interpolated the bands from 406 k-points that symmetry leaves distinct, and misses further points near the edges by about 1 meV.", "The undoped values hang on the gap, and the coefficient above all on the assumption that electrons and holes have the same relaxation time. At 300 K they hold only for a perfect crystal, since a real one's defects can outnumber so few carriers.", "Each mass is that of one parabolic band with as many holes and the same conductivity or Seebeck coefficient. Those are of the holes alone, and count the undoped crystal's own among them.", "The values without an axis are for grains of all orientations side by side. In so low a symmetry the axes are the conductivity's principal ones, which are found anew at each doping and temperature.", "While one sign of carrier conducts, the coefficient depends on how the relaxation time changes with energy, and not on its length. The second set of values has scattering in proportion to the density of states, which in doped crystals missed measurements by more, nearly always falling short, and sometimes had the wrong sign.", "Doping only moves the Fermi level in the static crystal's bands, which is crude at 10²¹ per cm³. Phonon drag and polarons are left out, and whether the crystal can be so doped or so heated isn't calculated."], "caution": "Some of these results are doubtful; see the notes after them.", "values": {"net_doping_per_cm3": [1e+18, 1e+19, 1e+20, 1e+21], "seebeck_coefficient_microvolt_per_K": {"300 K": [508, 310, 127, 45], "600 K": [181, 389, 210, 74], "900 K": [-110, 141, 258, 100]}, "seebeck_coefficient_with_scattering_by_density_of_states_microvolt_per_K": {"300 K": [473, 278, 96, 8], "600 K": [-44, 325, 151, 15], "900 K": [-198, -15, 183, 36]}, "seebeck_coefficient_by_axis_microvolt_per_K": {"best conducting": {"300 K": [508, 311, 127, 40], "600 K": [483, 396, 208, 67], "900 K": [-368, 378, 257, 91]}, "second": {"300 K": [502, 305, 117, 76], "600 K": [-349, 367, 178, 117], "900 K": [310, -223, 291, 142]}, "third": {"300 K": [517, 321, 142, 6], "600 K": [330, 383, 261, 22], "900 K": [72, 241, 217, 53]}}, "conductivity_over_relaxation_time_1e18_per_ohm_m_s": {"300 K": [0.043, 0.43, 4.2, 32], "600 K": [0.076, 0.4, 3.8, 29], "900 K": [0.62, 0.64, 3.4, 26]}, "conductivity_over_relaxation_time_by_axis_1e18_per_ohm_m_s": {"best conducting": {"300 K": [0.092, 0.92, 9.0, 66], "600 K": [0.12, 0.85, 8.2, 59], "900 K": [1.1, 0.99, 7.1, 52]}, "second": {"300 K": [0.024, 0.24, 2.3, 21], "600 K": [0.077, 0.2, 1.8, 20], "900 K": [0.59, 0.71, 1.7, 19]}, "third": {"300 K": [0.013, 0.13, 1.3, 8.7], "600 K": [0.032, 0.15, 1.5, 7.7], "900 K": [0.18, 0.23, 1.4, 6.8]}}, "undoped_seebeck_coefficient_microvolt_per_K": {"300 K": -322, "600 K": -183, "900 K": -139}, "undoped_seebeck_coefficient_with_scattering_by_density_of_states_microvolt_per_K": {"300 K": -656, "600 K": -300, "900 K": -213}, "undoped_seebeck_coefficient_by_axis_microvolt_per_K": {"best conducting": {"300 K": -834, "600 K": -509, "900 K": -375}, "second": {"300 K": 336, "600 K": 316, "900 K": 291}, "third": {"300 K": 86, "600 K": 64, "900 K": 46}}, "undoped_conductivity_over_relaxation_time_1e18_per_ohm_m_s": {"300 K": 0.00029, "600 K": 0.076, "900 K": 0.63}, "undoped_conductivity_over_relaxation_time_by_axis_1e18_per_ohm_m_s": {"best conducting": {"300 K": 0.00046, "600 K": 0.13, "900 K": 1.2}, "second": {"300 K": 0.00029, "600 K": 0.072, "900 K": 0.56}, "third": {"300 K": 0.00011, "600 K": 0.025, "900 K": 0.17}}, "undoped_carriers_of_each_sign_per_cm3": {"300 K": 2100000000000000.0, "600 K": 6.3e+17, "900 K": 5.9e+18}, "fermi_level_below_the_valence_band_top_eV": {"300 K": [-0.09, -0.03, 0.06, 0.26], "600 K": [-0.22, -0.11, 0.02, 0.25], "900 K": [-0.26, -0.21, -0.04, 0.22]}, "conductivity_mass_in_electron_masses": {"300 K": [0.65, 0.66, 0.67, 0.88], "600 K": [0.71, 0.71, 0.73, 0.97], "900 K": [0.81, 0.81, 0.84, 1.1]}, "seebeck_mass_in_electron_masses": {"300 K": [1.1, 1.1, 1.0, 1.5], "600 K": [1.1, 1.1, 1.1, 1.3], "900 K": [1.2, 1.2, 1.2, 1.2]}, "highest_power_factor_over_relaxation_time_1e10_W_per_m_K2_s": {"300 K": 7.3, "600 K": 20, "900 K": 31}, "doping_at_that_power_factor_per_cm3": {"300 K": 7e+20, "600 K": 4e+20, "900 K": 4e+20}, "seebeck_coefficient_at_that_power_factor_microvolt_per_K": {"300 K": 55, "600 K": 119, "900 K": 155}, "with_a_coefficient_of_at_least_100_microvolt_per_K": {"highest_power_factor_over_relaxation_time_1e10_W_per_m_K2_s": {"300 K": 6.9}, "doping_at_that_power_factor_per_cm3": {"300 K": 7e+19}, "seebeck_coefficient_at_that_power_factor_microvolt_per_K": {"300 K": 152}}, "gap_of_these_bands_eV": 0.46}, "structure": {"cell": {"a": 16.618, "b": 4.342, "c": 7.875, "beta": 109.09}, "sites": [["Ba", "4i", 0.1242, 0, 0.5487], ["Sr", "2a", 0, 0, 0], ["In", "4i", 0.332, 0, 0.0136], ["As", "4i", 0.214, 0, 0.2047], ["As", "4i", 0.4771, 0, 0.2695]], "relaxed_in": "r²SCAN+rVV10", "starting_structure": "a calculated one from the Alexandria database"}, "ground_state": {"method": "r²SCAN+rVV10", "program": "dft", "energy_above_hull_meV_per_atom": 14, "magnetic_order": "none"}, "notes_on_the_results": {"notes": ["The undoped crystal's own electrons and holes change the coefficient by 10 μV/K or more up to 10¹⁸ per cm³ at 600 K and up to 10¹⁹ at 900 K, and the second set's often at heavier doping and lower temperature too. Those values, of which some even have their sign reversed, hang on the gap, and on giving electrons and holes the same relaxation time. r²SCAN usually makes a gap too narrow. HSE06 gives these bands a gap of 0.73 eV.", "The bands have a gap of 0.46 eV, against a gap of 0.47 eV without spin–orbit coupling.", "Within 0.3 eV of their top, the valence bands have maxima at the zone-boundary point k = (1, 0, 0) (one valley) and at the zone-boundary point k = (1, 0, −0.5) (one valley, 0.18 eV lower). Here k is in the reciprocal axes of the conventional cell. Valleys with a barrier of under 15 meV between them count as one.", "The highest power factor is sought among the dopings of 10¹⁷ to 10²¹ per cm³ that give the coefficient the carriers' own sign, and leave the Fermi level within 0.5 eV of the gap. At 300 K its coefficient is under 100 μV/K in size, so the carriers' own conduction of heat would leave a poor thermoelectric.", "The remaining notes are on the crystal's structure and ground state.", "In r²SCAN+rVV10, a gap as narrow as this crystal's is often half the real one, or less."]}, "run_times": {"this_property": ["r²SCAN single point, 2 runs (9 atoms): 8 s (36 k-points) and 23 s (160 k-points) on 4 vCPUs (AMD EPYC).", "r²SCAN single point with band energies (9 atoms, 96 k-points, bands at 141 k-points): 12 s on 16 vCPUs (AMD EPYC).", "r²SCAN single point with band energies, 2 runs (9 atoms, 96 k-points): 15 s (bands at 15 k-points) and 21 s (bands at 30 k-points) on 4 vCPUs (AMD EPYC).", "r²SCAN+SOC single point with band energies, 3 runs (9 atoms, 80 k-points): from 24 s (bands at 134 k-points) to 71 s (bands at 254 k-points) on 16 vCPUs, summing to 2.2 min.", "BoltzTraP2, band interpolation and Boltzmann transport (9 atoms, 8 bands, 406 irreducible k-points): 5 s on 4 vCPUs (AMD EPYC).", "BoltzTraP2, band interpolation and search for valleys (9 atoms, 8 bands, 406 irreducible k-points): 4 s on 4 vCPUs (AMD EPYC).", "Together these used 44 vCPU-minutes."]}}